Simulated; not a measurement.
{"formula": "Zr0.619W0.381S2", "space_group": "P-3m1", "property": "random alloy", "of": {"alloy": "Zr1-xWxS2", "x": 0.381}, "method": {"name": "r²SCAN+rVV10 on a special quasirandom cell of 63 atoms, at 0 K and without the entropy of mixing; the gap is HSE06's without spin–orbit coupling, from that cell's highest filled level to its lowest empty one", "program": "The DFT code, and icet 4.0 for the arrangement", "known_error": "We have no test on such magnets, and in our tests on 44 magnetic insulators of 3d metals HSE06 missed the measured gap by 0.7 eV on average."}, "notes": ["Those differ slightly, which adds to the error of any difference between the runs, and can by itself fail a check.", "The gap is that of one small arrangement, whose outermost levels may lie on a few atoms, so it can differ in a larger cell.", "Without a U, r²SCAN's gap in a compound with moments on an open d shell can be several times too narrow, or missing.", "HSE06 can hold up the moments of an open d shell, and open a false gap in a compound that is really a metal, or make a real gap far too wide.", "Spin–orbit coupling is left out, though it is strong on W, and can change or remove the moments, and with them the order and any gap.", "The distances are means over each shared site's 6 nearest atoms.", "The formation energy is relative to bcc W, ω-Zr (lower in r²SCAN+rVV10 than its usual form) and orthorhombic S₈.", "Our list of phases has no other structure of this formula, so none was compared."], "caution": "Some of these results are doubtful; see the notes after them.", "structure": {"cell": {"a": 3.517, "c": 5.9}, "sites": [[{"Zr": 0.619, "W": 0.381}, "1a", 0, 0, 0], ["S", "2d", "1/3", "2/3", 0.2504]], "relaxed_in": "r²SCAN+rVV10", "starting_structure": "one between the relaxed ZrS2 and WS2, both begun in the structure of ZrS2, which is a calculated one from the Materials Project"}, "values": {"band_gap_eV": 0.56, "mixing_energy_meV_per_atom": 36.1, "interaction_parameter_eV_per_shared_site": 0.459, "formation_energy_eV_per_atom": -1.304, "net_spin_moment_μB_per_atom": 0.06, "mean_sizes_of_spin_moments_in_atomic_spheres_μB": {"W": 0.24}, "density_g_per_cm3": 5.01, "volume_Å3_per_atom": 21.07, "volume_above_vegards_law_percent": 0.3, "mean_nearest_neighbour_distances_Å": {"Zr–S": 2.56, "W–S": 2.46}}, "ground_state": {"method": "r²SCAN+rVV10", "program": "dft", "energy_above_hull_meV_per_atom": 157}, "notes_on_the_results": {"notes": ["By a learned potential, WS2 would distort in this structure and gain 102 meV per atom. Its energy and volume leave that out, while the alloy's cell was free to distort, so the mixing energy may be too low, and the departure from Vegard's law may be the distortion's.", "Among measured and predicted phases the hull is of ZrS2 (P-3m1) and WS2 (P6_3/mmc), and lies 121 meV per atom below the end members in this structure, from which the mixing energy is taken.", "The mixing energy takes the end members on the cell's own k-points, and would be 36.0 meV per atom with them on their usual meshes. In our tests on small cells of metals, the k-points left errors of up to 4 meV per atom in the mixing energy.", "Neither end member was found to have moments, and the cell was started with parallel spins on W. Another cell, which was started without spin, gave a mixing energy of 41.0 meV per atom, at x = 0.381. No other start was tried, so a lower state may exist.", "Two W atoms in the cell lie only 2.80 Å apart, against 3.45 for the nearest two of Zr, so its values may be those of bonded pairs.", "The structure is the supercell's average, in ZrS2's symmetry, and the atoms lie up to 0.43 Å from its sites. A learned potential took the relaxation's first steps, and DFT finished it."]}, "run_times": {"this_property": ["r²SCAN+rVV10 single point, 11 runs: from 5 s (3 atoms, 144 k-points, spin-polarised) to 21 s (3 atoms, 1,680 k-points) on 4 vCPUs (AMD EPYC), summing to 94 s.", "r²SCAN+rVV10 single point, 4 runs: from 8 s (6 atoms, 432 k-points, spin-polarised, light settings) to 6.6 min (63 atoms, 80 k-points, spin-polarised) on 16 vCPUs (AMD EPYC), summing to 9.2 min.", "r²SCAN+rVV10 relaxation, 5 runs (3 atoms): from 7 s (375 k-points, 6 steps) to 14 s (864 k-points, 7 steps) on 4 vCPUs (AMD EPYC), summing to 47 s.", "r²SCAN+rVV10 relaxation, 3 runs: from 10 s (3 atoms, 4,356 k-points, 6 steps) to 9.2 min (63 atoms, 36 k-points, spin-polarised, 8 steps) on 16 vCPUs (AMD EPYC), summing to 13 min.", "r²SCAN+rVV10 single point with band energies, 3 runs (3 atoms): from 6 s (144 k-points, bands at 127 k-points) to 10 s (972 k-points, bands at 452 k-points) on 4 vCPUs (AMD EPYC), summing to 22 s.", "r²SCAN+rVV10 single point with band energies, 3 runs (63 atoms, 80 k-points, spin-polarised): from 9.7 min (bands at 54 k-points) to 16 min (bands at 126 k-points) on 16 vCPUs (AMD EPYC), summing to 35 min.", "The learned potential PET-MAD, first guess at the structure, which DFT may not use (3 atoms): 10 s on 4 vCPUs (AMD EPYC).", "The learned potential PET-OMat, relaxations of the shaken end members, with the choice of their supercell (63 atoms): 54 s on 4 vCPUs (Intel Xeon).", "icet and the learned potential PET-OMat, search for a special quasirandom structure, and its relaxation to start DFT from (63 atoms): 24 s on 4 vCPUs (Intel Xeon).", "r²SCAN+rVV10 relaxation, unconverged, 2 runs (63 atoms, 36 k-points): 4.8 min (7 steps) and 10 min (spin-polarised, 6 steps) on 16 vCPUs (AMD EPYC).", "HSE06 single point with band energies, 2 runs (63 atoms, 4 k-points, spin-polarised): 5.3 min (bands at 3 k-points) and 9.6 min (bands at 7 k-points) on 32 vCPUs (AMD EPYC).", "PBEsol+U single point, 6 runs (63 atoms, 4 k-points, spin-polarised): 22 to 50 s each on 16 vCPUs (AMD EPYC), summing to 3.2 min.", "PBEsol+U search for the lowest filling of the orbitals (63 atoms, 4 k-points, spin-polarised, light settings): 8.5 min on 16 vCPUs (AMD EPYC).", "PBEsol+U single point (63 atoms, 4 k-points, spin-polarised): 80 s on 16 vCPUs (AMD EPYC).", "HSE06 single point with band energies (63 atoms, 4 k-points, bands at 3 k-points, spin-polarised): 96 min on 32 vCPUs (AMD EPYC).", "Together these used 82 vCPU-hours.", "Its runs, timed or not, include those on its pure end members."]}}